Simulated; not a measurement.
{"formula": "Zr5MoRu4", "space_group": "P4/mmm", "property": "Bader charges", "method": {"name": "r²SCAN, with Bader's analysis of the density", "program": "our DFT code", "known_error": "In our tests on over 100 crystals, our DFT code's and VASP's mean charges of an element differed by 0.01 e in the median, and by about 0.3 e at most, in perchlorates, where our DFT code's match a calculation with all the electrons."}, "notes": ["Sites are numbered by element in the order of the structure's list, and are given only where an element's atoms differ by 0.05 e or more.", "A Bader charge is not an oxidation state: in a salt it's usually smaller, and in an alloy it also counts how the atoms share the space.", "Our own script averages the atoms' charges, and gives any maximum of the density on a bond between two like atoms of a non-metal or metalloid to those atoms.", "Electrons between the atoms, as in an electride, count as an atom's unless the density has a maximum there."], "structure": {"cell": {"a": 3.268, "c": 16.456}, "sites": [["Zr", "1a", 0, 0, 0], ["Zr", "2g", 0, 0, 0.1991], ["Zr", "2g", 0, 0, 0.3978], ["Mo", "1d", 0.5, 0.5, 0.5], ["Ru", "2h", 0.5, 0.5, 0.0985], ["Ru", "2h", 0.5, 0.5, 0.295]], "relaxed_in": "r²SCAN", "starting_structure": "a calculated one from the Alexandria database"}, "values": {"mean_charges_e": {"Zr": 1.46, "Mo": -1.11, "Ru": -1.55}, "charges_of_unlike_sites_e": {"Zr1": 1.57, "Zr2": 1.56, "Zr3": 1.31}, "mean_basin_volumes_Å3": {"Zr": 13.4, "Mo": 21.6, "Ru": 21.8}}, "ground_state": {"method": "r²SCAN", "program": "our DFT code", "energy_above_hull_meV_per_atom": 33, "magnetic_order": "none"}, "run_times": {"this_property": ["Our DFT code, r²SCAN single point with Bader charges (10 atoms, 484 k-points): 43 s on 4 vCPUs (Intel Xeon)."]}}